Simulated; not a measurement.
{"formula": "Yb2Sn2O7", "space_group": "Fd-3m", "property": "Bader charges", "method": {"name": "r²SCAN, with Bader's analysis of the density", "program": "our DFT code", "known_error": "In our tests on over 100 crystals, our DFT code's and VASP's mean charges of an element differed by 0.01 e in the median, and by about 0.3 e at most, in perchlorates, where our DFT code's match a calculation with all the electrons."}, "notes": ["A Bader charge is not an oxidation state: in a salt it's usually smaller, and in an alloy it also counts how the atoms share the space.", "Our own script averages the atoms' charges, and gives any maximum of the density on a bond between two like atoms of a non-metal or metalloid to those atoms.", "The values leave out spin–orbit coupling.", "The remaining notes are on the crystal's structure and ground state.", "r²SCAN binds trivalent Yb too weakly, by about 0.6 eV for each Yb atom beyond its usual error, and divalent YbCl₂ by 0.4, in our tests against measurement. It also puts Yb's filled 4f levels too high, which narrows the gap of a compound of divalent Yb or closes it.", "Beside the open 4f shell of trivalent Ce, Eu or Yb, the gap in r²SCAN usually opens at the 4f levels, and was 4 to 8 times too narrow in our tests on five oxides.", "With spin–orbit coupling a gap in r²SCAN is usually too narrow, so it needn't be nearer the real one than the gap without.", "r²SCAN can choose the wrong magnetic order, or give one to a crystal that really has none."], "caution": "The crystal's structure or ground state is in some doubt; see the notes after the results.", "values": {"mean_charges_e": {"Yb": 2.19, "Sn": 2.58, "O": -1.36}, "mean_basin_volumes_Å3": {"Yb": 12.5, "Sn": 9.9, "O": 13.2}}, "structure": {"origin_choice": 2, "cell": {"a": 10.319}, "sites": [["Yb", "16c", 0, 0, 0], ["Sn", "16d", 0.5, 0.5, 0.5], ["O", "8a", 0.125, 0.125, 0.125], ["O", "48f", 0.4104, 0.125, 0.125]], "relaxed_in": "r²SCAN", "starting_structure": "a calculated one from the Materials Project"}, "ground_state": {"method": "r²SCAN", "program": "our DFT code", "energy_above_hull_meV_per_atom": 0, "magnetic_order": "ferromagnetic", "kind_of_order_is_decided_in_this_method": false}, "notes_on_the_results": {"notes": ["The remaining notes are on the crystal's structure and ground state.", "The magnetic order is undecided, since the lowest states are too close to rank with confidence.", "The gap depends on the order: in r²SCAN and on the same k-points, another state, with opposed spins and no net moment, has a gap that is 0.10 eV wider."]}, "run_times": {"this_property": ["Our DFT code, r²SCAN single point with Bader charges (22 atoms, 6×6×6 k-mesh, spin-polarised): 32 s on 16 vCPUs (AMD EPYC)."]}}